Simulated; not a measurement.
{"formula": "MgNiP", "space_group": "Pnma", "property": "electric field gradients and quadrupole couplings", "method": {"name": "r²SCAN", "program": "our DFT code", "known_error": "In our tests on 74 crystals, 83 quadrupole couplings of various elements lay typically 10% from the measured ones, and within 25% four times in five, though small ones can be far off."}, "notes": ["The gradients are for atoms at rest. Vzz is the tensor's principal value of largest size. A coupling is the size of eQVzz/h, for the isotope's tabulated quadrupole moment Q (Stone, IAEA, INDC(NDS)-0833, 2021).", "The gradient at Ni is less sure than the known error says. In our repeats of gradients over 0.3 × 10²¹ V/m² that passed our other checks, our DFT code's and VASP's sizes differed by over a quarter at 17 of 48 sites of Ni and 12 of 44 of Ir, against 4% of all others."], "caution": "Some of these results are doubtful; see the notes after them.", "structure": {"cell": {"a": 6.248, "b": 3.812, "c": 6.766}, "sites": [["Mg", "4c", 0.0096, 0.25, 0.1854], ["Ni", "4c", 0.1549, 0.25, 0.5662], ["P", "4c", 0.2849, 0.25, 0.8878]], "relaxed_in": "r²SCAN", "starting_structure": "a calculated one from the Open Quantum Materials Database"}, "values": {"sites": {"Mg": {"Vzz_1e21_V_per_m2": -0.41, "asymmetry": 0.4, "Vzz_axis": "towards a neighbouring Ni", "isotope": "25Mg", "quadrupole_coupling_size_MHz": 1.99, "highest_NQR_line_MHz": 0.579}, "Ni": {"Vzz_1e21_V_per_m2": 3.25, "asymmetry": 0.21, "isotope": "61Ni", "quadrupole_coupling_size_MHz": 12.7, "highest_NQR_line_MHz": 6.41}, "P": {"Vzz_1e21_V_per_m2": 0.69, "asymmetry": 0.3}}}, "ground_state": {"method": "r²SCAN", "program": "our DFT code", "energy_above_hull_meV_per_atom": 23, "magnetic_order": "none"}, "notes_on_the_results": {"notes": ["At Ni and P, a coarser mesh of k-points may change the gradient by up to a quarter, or by 0.04 × 10²¹ V/m² where it is small."]}, "run_times": {"this_property": ["Our DFT code, r²SCAN single point with electric field gradients (12 atoms, 1,176 k-points): 14 s on 16 vCPUs (AMD EPYC).", "Our DFT code, r²SCAN single point with electric field gradients (12 atoms, 540 k-points): 28 s on 4 vCPUs (AMD EPYC).", "Together these used 5.6 vCPU-minutes."]}}